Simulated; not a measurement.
{"formula": "Ti6C5", "space_group": "C2/m", "property": "surface energy and work function", "of": {"face": "(1 0 -1)", "termination": "Ti, with Ti4C5 at 0.12 Å beneath it as cut"}, "method": {"name": "r²SCAN on a slab", "program": "dft", "known_error": "In our r²SCAN tests, work functions were 0.2 eV too low on average and up to 0.7 (37 faces of 16 crystals), and five elements' mean surface energies within 21% of measurement; compounds' are untested."}, "notes": ["The surface stress is rough: in our test on one face of a metal, it went from 0.8 to 1.9 N/m with the mesh and the thickness.", "The cut breaks 42.7 Ti–Ti (2.98 to 3.23 Å) and 17.8 Ti–C (2.06 to 2.20 Å) bonds per nm², for the two new faces together.", "The slab is bare and stoichiometric. A learned potential (PET-OMat) chose its cut and starting positions, from which r²SCAN relaxed it. A reconstruction may have been missed, and no other thickness was tried."], "structure": {"cell": {"a": 5.316, "b": 9.181, "c": 5.313, "beta": 109.61}, "sites": [["Ti", "4i", 0.2369, 0, 0.7637], ["Ti", "8j", 0.2389, 0.1755, 0.2455], ["C", "2a", 0, 0, 0], ["C", "4g", 0, 0.3333, 0], ["C", "4h", 0, 0.1667, 0.5]], "relaxed_in": "r²SCAN", "starting_structure": "a calculated one, made by putting other elements into a structure from the Materials Project or the Crystallography Open Database and relaxing it with the learned potential PET-OMat", "slab": {"atoms": 55, "thickness_A": 10.9, "surface_cell": {"a": 6.13, "b": 9.18, "gamma": 90.0}}}, "values": {"surface_energy_J_per_m2": 2.02, "work_function_eV": 3.93, "tensile_surface_stress_averaged_over_directions_N_per_m": 2.9, "outer_atoms_move_out_from_slab_middle_A": {"Ti": -0.1}}, "ground_state": {"method": "r²SCAN", "program": "dft", "energy_above_hull_meV_per_atom": 0, "magnetic_order": "none"}, "run_times": {"this_property": ["The learned potential PET-OMat, first guess at the structure, which DFT may not use (11 atoms): 9 s on 4 vCPUs (Intel Xeon).", "The learned potential PET-OMat, screening and relaxations of candidate slabs, 3 runs (at most 112 atoms): from 41 s (1 face) to 5.3 min (17 faces) on 16 vCPUs, summing to 6.7 min.", "r²SCAN relaxation in a fixed cell, 2 runs (55 atoms, cell with vacuum, 4 steps): 40 s (30 k-points) and 42 s (24 k-points) on 16 vCPUs (AMD EPYC).", "r²SCAN single point, 2 runs: 47 s (11 atoms, 1,680 k-points) and 73 s (55 atoms, 56 k-points, cell with vacuum) on 16 vCPUs (AMD EPYC).", "r²SCAN single point, 2 runs: 1.8 min (55 atoms, 54 k-points, cell with vacuum) and 1.8 min (11 atoms, 1,620 k-points) on 4 vCPUs.", "r²SCAN relaxation in a fixed cell (33 atoms, 49 k-points, cell with vacuum, 4 steps): 34 s on 16 vCPUs (AMD EPYC).", "r²SCAN single point, 2 runs: 19 s (11 atoms, 1,573 k-points) and 44 s (33 atoms, 121 k-points, cell with vacuum) on 16 vCPUs (AMD EPYC).", "Together these used 3.4 vCPU-hours.", "These runs were for 3 cuts of its faces together."]}}